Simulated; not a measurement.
{"formula": "Bi2CdS4", "space_group": "C2/m", "property": "the band gap in LAK, TASK, mTASK or HLE17, semilocal stand-ins for a hybrid", "method": {"name": "a meta-GGA made for gaps, starting from the crystal as relaxed in r²SCAN+rVV10", "program": "VASP 6.6.1", "settings": {"functional": "TASK"}, "run_in": "TASK", "in_general": "Each meta-GGA is self-consistent on the ground state's structure and magnetic order, without spin–orbit coupling. Against measured gaps, our mean signed errors for s–p semiconductors and for insulators over 4.5 eV were: TASK +0.1 and −0.5 eV, mTASK +0.4 and +0.5, LAK −0.2 and −2.4, HLE17 −0.3 and −1.7, and r²SCAN −0.6 and −2.5. All were low for oxides with empty d shells, and TASK averaged −0.7 in oxides and fluorides. VASP gives the levels, and our own scripts find the band edges. Any check in GPAW calls Libxc through a wrapper of our own for LAK and HLE17, and makes some of its PAW files afresh.", "caveats": ["With Tl, Pb or Bi, TASK's gaps lay 0.9 eV over the measured ones on average in our 15 tests, partly for want of spin–orbit coupling."]}, "notes": ["With Tl, Pb or Bi, TASK's gaps lay 0.9 eV over the measured ones on average in our 15 tests, partly for want of spin–orbit coupling."], "values": {"band_gap_in_TASK_in_eV": 2.31, "excess_of_the_least_direct_gap_over_the_band_gap_in_TASK_in_eV": 0.14}, "structure": {"cell": {"a": 13.032, "b": 3.976, "c": 14.695, "beta": 116.31}, "sites": [["Bi", "4i", 0.2157, 0, 0.3683], ["Bi", "4i", 0.3485, 0, 0.1414], ["Cd", "2a", 0, 0, 0], ["Cd", "2c", 0, 0, 0.5], ["S", "4i", 0.0054, 0, 0.1762], ["S", "4i", 0.1761, 0, 0.6828], ["S", "4i", 0.3348, 0, 0.9573], ["S", "4i", 0.3933, 0, 0.5565]], "relaxed_in": "r²SCAN+rVV10", "starting_structure": "a calculated one from the Open Quantum Materials Database"}, "notes_on_the_results": {"notes": ["Band gap in TASK, by VASP, on the structure that r²SCAN+rVV10 gave: 2.31 eV, indirect, from a point near k = (0.03, 0.19, −0.05) to a point near k = (0.65, 0, 0.03). The least direct gap is 2.45 eV, at a point near k = (0.66, 0, −0.04). Here k is in the reciprocal axes of the conventional cell.", "Band gap in r²SCAN+rVV10 itself, by our DFT code in the ground state: 1.62 eV, indirect, from a point near k = (0.01, 0.19, 0.01) to a point near k = (0.67, 0, 0)."]}, "run_times": {"this_calculation": ["VASP, TASK ground state and band-edge search (14 atoms, 36 k-points): 11 min on 16 vCPUs (Intel Xeon)."]}}